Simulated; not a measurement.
{"formula": "RbHg2TiBr8", "space_group": "P-1", "property": "electric field gradients and quadrupole couplings", "method": {"name": "r²SCAN+U+rVV10 (U = 1.4 eV on Ti)", "program": "dft", "known_error": "These runs use the DFT code's usual PAW data, as the ground state did."}, "notes": ["The gradients are for atoms at rest. Vzz is the tensor's principal value of largest size. A coupling is the size of eQVzz/h, for the isotope's tabulated quadrupole moment Q (Stone, IAEA, INDC(NDS)-0833, 2021). A site's number counts its element's sites in the structure's order.", "Spin–orbit coupling is left out, which can move the gradients at and beside Hg. In our tests it moved some heavy elements' by next to nothing, and Bi's in Bi₂Se₃ by over half.", "We haven't compared a gradient at Hg with measurement, so the known error doesn't cover it.", "The gradients are those of the magnetic state, whose order, uneven filling of the orbitals or slight distortion can give a site a gradient or an asymmetry that the structure's symmetry forbids. Where it makes a site's atoms differ, the largest is given. An NQR line leaves out the hyperfine field of that order, which would split it.", "The remaining notes are on the crystal's structure and ground state.", "In our tests on five chlorides and bromides, the gap in r²SCAN with a U was up to 1.5 eV too narrow.", "r²SCAN+U+rVV10 can choose the wrong magnetic order, or give one to a crystal that really has none.", "A U can give moments to a compound with one d electron that really has none, as it does the metal SrVO₃, and VO₂, whose ions really pair."], "caution": "Some of these results are doubtful; see the notes after them.", "values": {"sites": {"Rb": {"Vzz_1e21_V_per_m2": -3.84, "asymmetry": 0.06, "isotope": "87Rb", "quadrupole_coupling_size_MHz": 12.4, "highest_NQR_line_MHz": 6.2}, "Hg": {"Vzz_1e21_V_per_m2": -31.5, "asymmetry": 0.6, "Vzz_axis": "at 13° to its shortest bond (to Br)", "isotope": "201Hg", "quadrupole_coupling_size_MHz": 295, "highest_NQR_line_MHz": 156}, "Ti": {"Vzz_1e21_V_per_m2": 4.81, "asymmetry": 0.45, "isotope": "49Ti", "quadrupole_coupling_size_MHz": 28.7, "highest_NQR_line_MHz": 6.03}, "Br1": {"Vzz_1e21_V_per_m2": -18.6, "asymmetry": 0.85, "isotope": "79Br", "quadrupole_coupling_size_MHz": 139, "highest_NQR_line_MHz": 77.3}, "Br2": {"Vzz_1e21_V_per_m2": 13.1, "asymmetry": 0.47, "isotope": "79Br", "quadrupole_coupling_size_MHz": 97.8, "highest_NQR_line_MHz": 50.7}, "Br3": {"Vzz_1e21_V_per_m2": 32.7, "asymmetry": 0.75, "isotope": "79Br", "quadrupole_coupling_size_MHz": 244, "highest_NQR_line_MHz": 133}, "Br4": {"Vzz_1e21_V_per_m2": 36.1, "asymmetry": 0.3, "isotope": "79Br", "quadrupole_coupling_size_MHz": 270, "highest_NQR_line_MHz": 137}}}, "structure": {"cell": {"a": 6.666, "b": 7.024, "c": 8.918, "alpha": 70.37, "beta": 81.19, "gamma": 83.09}, "sites": [["Rb", "1a", 0, 0, 0], ["Hg", "2i", 0.5103, 0.5214, 0.2188], ["Ti", "1g", 0, 0.5, 0.5], ["Br", "2i", 0.0687, 0.5196, 0.7794], ["Br", "2i", 0.1653, 0.8258, 0.3614], ["Br", "2i", 0.3498, 0.2807, 0.4834], ["Br", "2i", 0.4982, 0.7863, 0.9407]], "relaxed_in": "r²SCAN+U+rVV10 (U = 1.4 eV on Ti)", "starting_structure": "a calculated one from the Alexandria database"}, "ground_state": {"method": "r²SCAN+U+rVV10", "program": "dft", "energy_above_hull_meV_per_atom": 49, "magnetic_order": "antiferromagnetic"}, "notes_on_the_results": {"notes": ["Where the asymmetry is near 1, Vzz's sign and axis say little.", "The remaining notes are on the crystal's structure and ground state.", "The crystal's relaxation moved far from the starting structure.", "The electrons with a U may settle in several states, and this is the lowest that a search found in this cell."]}, "run_times": {"this_property": ["r²SCAN+U+rVV10 single point with electric field gradients (24 atoms, 60 k-points, spin-polarised): 50 s on 16 vCPUs (Intel Xeon)."]}}